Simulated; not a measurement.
{"formula": "Rh2B", "space_group": "Pnma", "property": "vacancy", "of": {"defect": "Rh vacancy", "site": ["Rh", "4c", 0.1204, 0.25, 0.5989], "charge": 0}, "method": {"name": "r²SCAN supercell, relaxed in a fixed cell", "program": "dft", "known_error": "In 25 pure metals the vacancy's energy was 0.3 eV from the measured one on average and up to 1.1 eV off; no alloy or metallic compound was checked, and of magnetic compounds only two oxides, whose O vacancies were 0.3 and 0.9 eV too high."}, "notes": ["It is in a supercell of 72 atoms that repeats every 9.4 Å.", "An element's sites are numbered in the order in which the structure lists them."], "caution": "Some of these results are doubtful; see the notes after them.", "structure": {"cell": {"a": 5.284, "b": 3.812, "c": 6.836}, "sites": [["Rh", "4c", 0.0017, 0.25, 0.1476], ["Rh", "4c", 0.1204, 0.25, 0.5989], ["B", "4c", 0.227, 0.25, 0.8979]], "relaxed_in": "r²SCAN", "starting_structure": "a calculated one from the Materials Project"}, "values": {"formation_energy_with_its_atom_put_in_its_element_eV": 1.21, "the_same_with_no_atom_moved_eV": 1.92, "element_as": "fcc Rh (space group Fm-3m)", "change_of_net_moment_muB": 0.0}, "ground_state": {"method": "r²SCAN", "program": "dft", "energy_above_hull_meV_per_atom": 83, "magnetic_order": "none"}, "notes_on_the_results": {"notes": ["Of the sites that DFT relaxed, the cheapest is Rh2.", "Relaxing moves the nearest atoms: 4 B by between 0.04 Å inwards and 0.16 Å outwards. The distances that shorten by 0.4 Å or more, to under 3.6 Å, are 1 B–Rh from 2.94 to 2.28 Å, 2 Rh–Rh from 3.81 to 3.11 Å and 2 Rh–Rh from 3.81 to 3.40 Å. One further Rh atom moves by 0.7 Å.", "One Rh lies 6.5 Å away, about as far as the supercell reaches, yet its bond to one B, which is 6.4 Å from the defect, goes from 2.12 to 2.23 Å. So the distortion may be that of the defect and its copies together, and a lone one's may differ. A learned potential (PET-OMat) gave DFT its first guesses. It also pushed the atoms around this vacancy to look for other minima, and the lowest that it reached in that way led DFT to a higher form. From the undistorted crystal, DFT reached the same energy. Also relaxed: Rh1 from a pushed guess, whose vacancy moves to a neighbouring Rh2 site, 0.02 eV higher; Rh2 from a pushed guess, 0.10 eV higher (its largest move is Rh's 1.38 Å and its shortest new contact is B–Rh at 2.25 Å); Rh1 from its first guess, 0.18 eV higher (its largest move is Rh's 0.36 Å). Part of that comparison is only on the relaxation's coarser k-points.", "The crystal lies above a mixture that has elemental Rh, so Rh's chemical potential in it may be above the element's, which would raise the energy by as much.", "The remaining notes are on the crystal's structure and ground state.", "The crystal lies 83 meV per atom above another structure of this formula, one from our own calculations in space group P2_1/m."]}, "run_times": {"this_property": ["The learned potential PET-OMat, relaxations of a supercell with a vacancy (71 atoms, 2 defect positions): 57 s on 16 vCPUs (Intel Xeon).", "r²SCAN relaxation in a fixed cell, 7 runs (24 k-points): from 53 s (71 atoms, 6 steps) to 4.5 min (71 atoms, 8 steps) on 16 vCPUs, summing to 18 min.", "r²SCAN single point, 18 runs: from 65 s (12 atoms, 1,080 k-points) to 10 min (71 atoms, 180 k-points) on 16 vCPUs, summing to 68 min.", "r²SCAN single point (12 atoms, 144 k-points): 10 s on 4 vCPUs (Intel Xeon).", "Together these used 23 vCPU-hours.", "Its runs, timed or not, include those on the perfect crystal, but not any shared ones behind its element's energy."]}}